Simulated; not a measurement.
{"formula": "AlNb3(PO4)6", "space_group": "R3", "property": "Raman spectrum", "method": {"name": "harmonic modes at Γ, from force constants, Born charges and Raman tensors by perturbation theory in r²SCAN, with Placzek's formula for a powder's areas at 532 nm and 300 K, off resonance", "program": "The DFT code, with our own scripts for the modes, their symmetries and their areas", "known_error": "In our tests on 40 insulators, half of 110 measured Raman lines were met within 1.4%, and nine in ten within 7%; the line of largest area was the one that is measured strongest in 8 of 10 crystals (whose spectra we took from memory), and no efficiency was set against a measured one."}, "notes": ["Strongest means of largest area. Widths aren't calculated, and a narrow line may stand taller.", "Only a few kinds of bond are examined in naming a mode's motion, so it may also stretch others.", "Polar modes are given at their transverse frequencies, with only the Raman area that is scattered within about 15 cm⁻¹ of those. Their longitudinal and oblique waves scatter at other frequencies, and are left out of the lines, the total and the shares.", "Stability away from Γ wasn't calculated.", "The remaining notes are on the crystal's structure and ground state.", "In a wide-gap oxide of Ti, V, Nb, Ta, Mo or W, the gap in r²SCAN is typically 0 to 15% below the measured edge of absorption, by our tests."], "structure": {"cell": {"a": 8.595, "c": 22.054}, "sites": [["Al", "3a", 0, 0, 0.0007], ["Nb", "3a", 0, 0, 0.2183], ["Nb", "3a", 0, 0, 0.4995], ["Nb", "3a", 0, 0, 0.7163], ["P", "9b", 0.0046, 0.728, 0.1048], ["P", "9b", 0.015, 0.2958, 0.6089], ["O", "9b", 0.0182, 0.1979, 0.2658], ["O", "9b", 0.0413, 0.8443, 0.0506], ["O", "9b", 0.0322, 0.2003, 0.5522], ["O", "9b", 0.036, 0.8299, 0.764], ["O", "9b", 0.1645, 0.697, 0.116], ["O", "9b", 0.1664, 0.4679, 0.3297], ["O", "9b", 0.164, 0.6919, 0.8302], ["O", "9b", 0.1802, 0.4722, 0.6181]], "relaxed_in": "r²SCAN", "starting_structure": "a calculated one from the Materials Project"}, "values": {"lines_allowed_by_symmetry": 66, "strongest_line_cm-1": 1325, "strongest_line_percent_of_area": 20, "strongest_line_efficiency_1e-9_per_cm_per_sr": 170, "total_efficiency_1e-9_per_cm_per_sr": 820, "lines": [{"frequency_cm-1": 47, "symmetry": "E", "area_percent_of_strongest": null, "kinetic_energy_and_motion": "O 91%; turns PO₄ groups"}, {"frequency_cm-1": 57, "symmetry": "A", "area_percent_of_strongest": 7, "kinetic_energy_and_motion": "O 98%; turns PO₄ groups"}, {"frequency_cm-1": 119, "symmetry": "E", "area_percent_of_strongest": 1, "kinetic_energy_and_motion": "O 87%; turns PO₄ groups"}, {"frequency_cm-1": 131, "symmetry": "A", "area_percent_of_strongest": 11, "kinetic_energy_and_motion": "O 70%, Nb 27%; turns PO₄ groups"}, {"frequency_cm-1": 138, "symmetry": "E", "area_percent_of_strongest": 3, "kinetic_energy_and_motion": "O 85%"}, {"frequency_cm-1": 153, "symmetry": "A", "area_percent_of_strongest": 3, "kinetic_energy_and_motion": "Nb 41%, O 36%, P 23%"}, {"frequency_cm-1": 153, "symmetry": "E", "area_percent_of_strongest": 4, "kinetic_energy_and_motion": "O 51%, Nb 30%, P 18%"}, {"frequency_cm-1": 159, "symmetry": "A", "area_percent_of_strongest": 9, "kinetic_energy_and_motion": "O 71%, P 20%; shifts PO₄ groups"}, {"frequency_cm-1": 169, "symmetry": "E", "area_percent_of_strongest": 4, "kinetic_energy_and_motion": "Nb 45%, O 34%, P 21%"}, {"frequency_cm-1": 175, "symmetry": "A", "area_percent_of_strongest": "<1", "kinetic_energy_and_motion": "O 67%, Nb 18%"}, {"frequency_cm-1": 184, "symmetry": "A", "area_percent_of_strongest": "<1", "kinetic_energy_and_motion": "O 75%, P 17%"}, {"frequency_cm-1": 194, "symmetry": "E", "area_percent_of_strongest": 3, "kinetic_energy_and_motion": "O 49%, Nb 24%, P 20%"}, {"frequency_cm-1": 197, "symmetry": "A", "area_percent_of_strongest": 2, "kinetic_energy_and_motion": "O 88%; turns PO₄ groups"}, {"frequency_cm-1": 217, "symmetry": "E", "area_percent_of_strongest": 4, "kinetic_energy_and_motion": "O 85%; turns PO₄ groups"}, {"frequency_cm-1": 219, "symmetry": "A", "area_percent_of_strongest": "<1", "kinetic_energy_and_motion": "O 79%"}, {"frequency_cm-1": 239, "symmetry": "E", "area_percent_of_strongest": 2, "kinetic_energy_and_motion": "O 87%; turns PO₄ groups"}, {"frequency_cm-1": 271, "symmetry": "E", "area_percent_of_strongest": 7, "kinetic_energy_and_motion": "O 77%, Nb 18%"}, {"frequency_cm-1": 274, "symmetry": "A", "area_percent_of_strongest": 1, "kinetic_energy_and_motion": "O 66%, Nb 30%"}, {"frequency_cm-1": 280, "symmetry": "A", "area_percent_of_strongest": 2, "kinetic_energy_and_motion": "O 68%, Nb 28%"}, {"frequency_cm-1": 282, "symmetry": "E", "area_percent_of_strongest": 11, "kinetic_energy_and_motion": "O 77%, Nb 18%"}, {"frequency_cm-1": 295, "symmetry": "E", "area_percent_of_strongest": 12, "kinetic_energy_and_motion": "O 85%"}, {"frequency_cm-1": 298, "symmetry": "A", "area_percent_of_strongest": 1, "kinetic_energy_and_motion": "O 74%"}, {"frequency_cm-1": 312, "symmetry": "E", "area_percent_of_strongest": 4, "kinetic_energy_and_motion": "O 83%"}, {"frequency_cm-1": 318, "symmetry": "A", "area_percent_of_strongest": 3, "kinetic_energy_and_motion": "O 78%, Nb 18%"}, {"frequency_cm-1": 325, "symmetry": "E", "area_percent_of_strongest": 22, "kinetic_energy_and_motion": "O 61%, Nb 31%"}, {"frequency_cm-1": 326, "symmetry": "A", "area_percent_of_strongest": 8, "kinetic_energy_and_motion": "O 75%"}, {"frequency_cm-1": 349, "symmetry": "E", "area_percent_of_strongest": 9, "kinetic_energy_and_motion": "O 67%"}, {"frequency_cm-1": 364, "symmetry": "A", "area_percent_of_strongest": 2, "kinetic_energy_and_motion": "O 64%, Al 29%"}, {"frequency_cm-1": 376, "symmetry": "E", "area_percent_of_strongest": 2, "kinetic_energy_and_motion": "O 97%; bends PO₄ groups"}, {"frequency_cm-1": 384, "symmetry": "A", "area_percent_of_strongest": 7, "kinetic_energy_and_motion": "O 79%"}, {"frequency_cm-1": 388, "symmetry": "E", "area_percent_of_strongest": 5, "kinetic_energy_and_motion": "O 64%, Al 28%"}, {"frequency_cm-1": 416, "symmetry": "E", "area_percent_of_strongest": 3, "kinetic_energy_and_motion": "O 94%; bends PO₄ groups"}, {"frequency_cm-1": 419, "symmetry": "A", "area_percent_of_strongest": 24, "kinetic_energy_and_motion": "O 94%; bends PO₄ groups"}, {"frequency_cm-1": 427, "symmetry": "E", "area_percent_of_strongest": 8, "kinetic_energy_and_motion": "O 86%; bends PO₄ groups"}, {"frequency_cm-1": 445, "symmetry": "A", "area_percent_of_strongest": 6, "kinetic_energy_and_motion": "O 97%; bends PO₄ groups"}, {"frequency_cm-1": 449, "symmetry": "E", "area_percent_of_strongest": "<1", "kinetic_energy_and_motion": "O 86%; bends PO₄ groups"}, {"frequency_cm-1": 451, "symmetry": "A", "area_percent_of_strongest": 2, "kinetic_energy_and_motion": "O 94%; bends PO₄ groups"}, {"frequency_cm-1": 470, "symmetry": "A", "area_percent_of_strongest": "<1", "kinetic_energy_and_motion": "O 63%, Al 19%, Nb 18%"}, {"frequency_cm-1": 539, "symmetry": "E", "area_percent_of_strongest": 4, "kinetic_energy_and_motion": "O 57%, P 40%; bends PO₄ groups"}, {"frequency_cm-1": 562, "symmetry": "A", "area_percent_of_strongest": 1, "kinetic_energy_and_motion": "O 56%, P 40%; bends PO₄ groups"}, {"frequency_cm-1": 563, "symmetry": "E", "area_percent_of_strongest": 6, "kinetic_energy_and_motion": "P 53%, O 46%; bends PO₄ groups"}, {"frequency_cm-1": 569, "symmetry": "A", "area_percent_of_strongest": "<1", "kinetic_energy_and_motion": "O 44%, P 43%; bends PO₄ groups"}, {"frequency_cm-1": 584, "symmetry": "E", "area_percent_of_strongest": 1, "kinetic_energy_and_motion": "O 50%, P 36%; bends PO₄ groups"}, {"frequency_cm-1": 587, "symmetry": "A", "area_percent_of_strongest": 2, "kinetic_energy_and_motion": "O 52%, P 47%; bends PO₄ groups"}, {"frequency_cm-1": 605, "symmetry": "E", "area_percent_of_strongest": 3, "kinetic_energy_and_motion": "O 52%, P 34%; bends PO₄ groups"}, {"frequency_cm-1": 609, "symmetry": "A", "area_percent_of_strongest": 7, "kinetic_energy_and_motion": "O 54%, P 32%; bends PO₄ groups"}, {"frequency_cm-1": 629, "symmetry": "A", "area_percent_of_strongest": 1, "kinetic_energy_and_motion": "O 56%, P 44%; bends PO₄ groups"}, {"frequency_cm-1": 635, "symmetry": "E", "area_percent_of_strongest": "<1", "kinetic_energy_and_motion": "O 57%, P 38%; bends PO₄ groups"}, {"frequency_cm-1": 663, "symmetry": "E", "area_percent_of_strongest": "<1", "kinetic_energy_and_motion": "O 61%, P 30%; bends PO₄ groups"}, {"frequency_cm-1": 671, "symmetry": "A", "area_percent_of_strongest": "<1", "kinetic_energy_and_motion": "O 62%, P 27%; bends PO₄ groups"}, {"frequency_cm-1": 911, "symmetry": "E", "area_percent_of_strongest": 16, "kinetic_energy_and_motion": "O 67%, P 33%; stretches P–O antisymmetrically"}, {"frequency_cm-1": 921, "symmetry": "E", "area_percent_of_strongest": 25, "kinetic_energy_and_motion": "O 69%, P 31%; stretches P–O antisymmetrically"}, {"frequency_cm-1": 931, "symmetry": "A", "area_percent_of_strongest": 4, "kinetic_energy_and_motion": "O 65%, P 35%; stretches P–O antisymmetrically"}, {"frequency_cm-1": 937, "symmetry": "A", "area_percent_of_strongest": 4, "kinetic_energy_and_motion": "O 64%, P 35%; stretches P–O antisymmetrically"}, {"frequency_cm-1": 948, "symmetry": "E", "area_percent_of_strongest": 22, "kinetic_energy_and_motion": "O 66%, P 34%; stretches P–O antisymmetrically"}, {"frequency_cm-1": 959, "symmetry": "E", "area_percent_of_strongest": 38, "kinetic_energy_and_motion": "O 69%, P 31%; stretches P–O antisymmetrically"}, {"frequency_cm-1": 1062, "symmetry": "E", "area_percent_of_strongest": 1, "kinetic_energy_and_motion": "O 92%; stretches P–O"}, {"frequency_cm-1": 1070, "symmetry": "A", "area_percent_of_strongest": "<1", "kinetic_energy_and_motion": "O 92%; stretches P–O"}, {"frequency_cm-1": 1076, "symmetry": "E", "area_percent_of_strongest": 2, "kinetic_energy_and_motion": "O 94%; stretches P–O"}, {"frequency_cm-1": 1120, "symmetry": "A", "area_percent_of_strongest": 45, "kinetic_energy_and_motion": "O 100%; stretches P–O symmetrically"}, {"frequency_cm-1": 1185, "symmetry": "E", "area_percent_of_strongest": 5, "kinetic_energy_and_motion": "O 66%, P 33%; stretches P–O antisymmetrically"}, {"frequency_cm-1": 1201, "symmetry": "A", "area_percent_of_strongest": "<1", "kinetic_energy_and_motion": "O 74%, P 26%; stretches P–O antisymmetrically"}, {"frequency_cm-1": 1206, "symmetry": "A", "area_percent_of_strongest": "<1", "kinetic_energy_and_motion": "O 71%, P 29%; stretches P–O antisymmetrically"}, {"frequency_cm-1": 1218, "symmetry": "E", "area_percent_of_strongest": 2, "kinetic_energy_and_motion": "O 65%, P 35%; stretches P–O antisymmetrically"}, {"frequency_cm-1": 1221, "symmetry": "A", "area_percent_of_strongest": 1, "kinetic_energy_and_motion": "O 66%, P 34%; stretches P–O antisymmetrically"}, {"frequency_cm-1": 1325, "symmetry": "A", "area_percent_of_strongest": 100, "kinetic_energy_and_motion": "O 65%, P 35%; stretches P–O antisymmetrically"}], "optical_modes_by_where_symmetry_allows_them": {"Raman and infrared": "33A + 33E"}, "mean_electronic_permittivity": 3.23}, "ground_state": {"method": "r²SCAN", "program": "dft", "energy_above_hull_meV_per_atom": 0, "magnetic_order": "none"}, "notes_on_the_results": {"notes": ["Its lines under 50 cm⁻¹ aren't counted among the strongest, in the shares or in the efficiencies. They lie close to the laser's own line, and their areas go nearly as the inverse square of an unsure frequency. As calculated, and in percent of the strongest line above 50 cm⁻¹, the area is 2 at 47 cm⁻¹.", "In the vibration at 1325 cm⁻¹, with the largest move of an atom taken as 0.1 Å, the first-order changes of length include −0.05 to +0.16 Å for P–O (1.48 to 1.55 Å long, and changing most at 1.48), −0.09 to −0.07 Å for Al–O (1.87 to 1.90 Å long, and changing most at 1.87) and +0.01 to +0.02 Å for Nb–O (1.94 to 1.98 Å long).", "For the three strongest lines above 50 cm⁻¹, the sites with at least 15% of the kinetic energy are: O8 (34%), O2 (23%) and P2 (21%) in the A line at 1325 cm⁻¹; O4 (17%), O5 (16%) and O7 (16%) in the A line at 1120 cm⁻¹; O7 (32%) and P1 (25%) in the E line at 959 cm⁻¹. An element's sites are numbered in the structure's order."]}, "run_times": {"this_property": ["r²SCAN DFPT Γ-point phonons, permittivity and Born charges with their ground state (34 atoms, 25 k-points, further k-points of its own for the field's response): 12 min on 4 vCPUs (Intel Xeon Platinum 8175M).", "r²SCAN DFPT Raman tensors and χ⁽²⁾ with their ground state (34 atoms, 2×2×2 k-mesh, further k-points of its own for the field's response): 3.5 min on 16 vCPUs (Intel Xeon).", "Together these used 1.7 vCPU-hours."]}}